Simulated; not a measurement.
{"material": "amorphous Al₅₈Zr₄₂ oxide", "family": "optical oxide films and glasses", "design": {"base": "Zr", "second": "Al", "second_percent": 58, "third": null, "third_percent": 0, "fourth": null, "fourth_percent": 0}, "nominal_atomic_percent": {"Al": 21.4, "O": 63.1, "Zr": 15.5}, "method": "One cell of this glass, which learned potentials quenched from the melt and DFT then relaxed. One cell's values scatter about the glass's. Springs kept the hot anions from pairing. So fast a quench leaves more disorder than a real glass has, and the composition may really crystallise or unmix. VASP then calculated the cells in r²SCAN+rVV10 at one k-point, without spin. A cell counts as relaxed if no force is over 0.15 eV/Å. A learned potential proposes how the ions follow a strain or a field, and directions in which it slides are pinned. That can leave one cell's modulus a fifth too high. The moduli are Voigt's averages, an upper bound. Neighbours are counted within 1.32 times the cation's usual distance to its three nearest anions, and their means are over the cations. The mean bond length averages each kind of bond's median. The formation energy is from the elements' crystals and molecules, whose runs had their own cutoff and k-meshes, with no correction. The electrons' responses are plain r²SCAN's. The spectrum is of independent electrons on a finer mesh, with the empty bands raised by HSE06's shift. Tauc's line is fitted where α is 30,000 to 200,000 per cm, and no gap is given where it ends well below the cells' lowest transitions. The index is at 633 nm, from ε∞ in a finite field, with that spectrum's dispersion.", "check_against_measurements": {"summary": "Against measurements on dense films and bulk glasses of oxides and oxynitrides, this method's mean error, and its root-mean-square error in a change, were: density 1% low and 5% (45 cases); Young's modulus 18% low and 21% (29 cases); index 1% high and 3% (34 cases); dielectric constant κ 3% low and 37% (76 cases); Tauc gap 13% low and 23% (31 cases, and 1 with no value). Over amorphous materials of all sorts, they were 1% high and 2% for 50 bond lengths, and 1% high and 13% for 53 coordination numbers. No formation energy or thermal conductivity was compared.", "properties": {"density": {"bar": "met", "least_change_taken_as_resolved": "12%"}, "Young's modulus": {"bar": "missed, with an error in a change of 21% (23% among films), against a bar of 11% and 64% for predicting no change", "least_change_taken_as_resolved": "26%"}, "refractive index": {"bar": "missed, with an error in a change of 4.1% among films, against a bar of 3.5% and 19% for predicting no change", "least_change_taken_as_resolved": "7%"}, "dielectric constant κ": {"bar": "missed, with an error in a change of 37% (45% among films), against a bar of 15% and 90% for predicting no change", "least_change_taken_as_resolved": "57%"}, "Tauc gap": {"bar": "missed, with an error in a change of 23%, against a bar of 9% and 39% for predicting no change", "least_change_taken_as_resolved": "26%"}, "mean bond length": {"bar": "missed, with an error in a change of 2.7% among films, against a bar of 2% and 22% for predicting no change", "least_change_taken_as_resolved": "4%"}, "mean coordination number": {"bar": "missed, with an error in a change of 13% (15% among films), against a bar of 10% and 69% for predicting no change", "least_change_taken_as_resolved": "17%"}}}, "known_limit": "In the comparison with measurements, five of nine films with much La or Zr had a calculated κ of 1.6 to 1.8 times the measured one, though two of LaLuO₃ had a third too little. So a rise in κ that comes from adding either may not be real.", "atoms_in_the_cell": {"Al": 22, "O": 65, "Zr": 16}, "density_g_per_cm3": 4.385, "youngs_modulus_gpa": 144.841, "mean_coordination": 5.5, "mean_bond_length_angstrom": 1.987, "formation_energy_ev_per_atom": -3.409, "bulk_modulus_gpa": 143.323, "shear_modulus_gpa": 54.388, "failures": [], "structure_from_the_learned_potential": {"cubic_cell_side_angstrom": 10.546, "positions_angstrom": {"Al": [[0.3, 8.32, 8.666], [5.618, 9.982, 4.042], [4.531, 2.543, 4.563], [4.533, 7.925, 6.245], [5.049, 1.443, 1.262], [5.762, 9.646, 9.565], [5.147, 0.144, 6.63], [3.745, 5.272, 3.702], [2.295, 2.702, 2.197], [7.116, 2.969, 2.634], [10.18, 2.843, 3.593], [7.171, 8.596, 7.014], [8.072, 5.337, 0.514], [7.415, 7.542, 2.685], [8.33, 8.334, 10.197], [8.451, 0.762, 2.887], [8.9, 7.233, 4.896], [1.132, 5.578, 4.144], [3.013, 10.115, 0.758], [10.436, 8.932, 2.536], [7.693, 1.665, 5.427], [7.755, 0.944, 10.518]], "O": [[4.752, 10.489, 0.232], [8.653, 8.747, 5.984], [0.016, 3.466, 5.268], [1.482, 9.911, 1.849], [2.754, 2.352, 4.022], [0.59, 9.49, 4.14], [1.654, 4.585, 7.173], [4.812, 5.695, 10.135], [8.899, 8.284, 3.37], [3.603, 3.912, 8.578], [4.887, 2.715, 0.018], [2.322, 6.421, 3.043], [3.64, 9.421, 6.76], [9.387, 1.207, 4.429], [1.994, 5.608, 10.141], [3.823, 2.873, 6.308], [5.726, 4.616, 7.296], [10.52, 6.735, 8.067], [2.064, 8.538, 8.899], [8.4, 6.152, 6.293], [9.726, 4.986, 0.581], [10.529, 6.437, 5.079], [1.433, 2.826, 0.519], [0.827, 1.719, 2.715], [4.618, 0.784, 4.883], [3.292, 1.135, 1.832], [3.321, 8.289, 0.874], [3.235, 4.191, 2.156], [6.0, 8.608, 2.85], [7.339, 9.794, 10.386], [8.848, 2.515, 2.444], [7.102, 0.491, 4.027], [6.282, 9.911, 7.889], [5.316, 2.599, 2.776], [8.259, 3.774, 6.804], [7.024, 1.971, 9.237], [7.772, 7.112, 0.935], [9.4, 1.383, 10.043], [7.384, 3.206, 4.439], [3.794, 9.544, 3.511], [10.227, 3.799, 8.563], [9.964, 8.822, 10.055], [1.585, 1.964, 7.937], [5.844, 9.217, 5.609], [7.512, 6.308, 3.996], [0.499, 4.393, 2.961], [0.361, 9.699, 7.513], [3.796, 6.73, 7.633], [6.95, 1.315, 1.499], [8.841, 1.057, 6.808], [7.458, 5.024, 9.467], [4.966, 4.378, 4.726], [1.959, 0.275, 10.025], [4.199, 0.919, 8.082], [6.117, 7.141, 6.742], [2.467, 4.733, 4.908], [9.472, 10.358, 1.835], [0.251, 7.398, 1.78], [5.154, 8.032, 9.455], [1.552, 0.669, 5.734], [4.944, 6.013, 2.502], [4.042, 6.868, 4.903], [7.716, 7.77, 8.628], [6.261, 1.737, 6.559], [6.994, 4.383, 1.573]], "Zr": [[8.727, 2.483, 8.218], [2.238, 0.256, 3.755], [10.074, 5.219, 6.979], [3.966, 7.739, 2.709], [1.764, 2.746, 5.974], [10.076, 10.22, 5.76], [1.684, 3.665, 9.151], [6.961, 4.914, 5.544], [0.813, 5.655, 1.293], [6.204, 6.305, 8.653], [0.422, 0.9, 0.705], [5.188, 2.632, 8.276], [4.979, 4.456, 1.07], [3.702, 4.983, 6.614], [3.288, 7.155, 9.614], [2.284, 10.484, 7.91]]}}, "structure_relaxed_by_dft": {"cubic_cell_side_angstrom": 10.541, "positions_angstrom": {"Al": [[0.309, 8.314, 8.666], [5.622, 9.976, 4.043], [4.532, 2.542, 4.559], [4.529, 7.922, 6.243], [5.037, 1.443, 1.26], [5.758, 9.641, 9.562], [5.146, 0.151, 6.632], [3.742, 5.269, 3.696], [2.289, 2.704, 2.196], [7.107, 2.964, 2.623], [10.169, 2.841, 3.595], [7.164, 8.594, 7.005], [8.079, 5.316, 0.502], [7.405, 7.522, 2.676], [8.325, 8.329, 10.19], [8.451, 0.76, 2.903], [8.89, 7.227, 4.888], [1.124, 5.568, 4.144], [3.006, 10.103, 0.761], [10.426, 8.929, 2.536], [7.699, 1.687, 5.438], [7.754, 0.937, 10.527]], "O": [[4.744, 10.485, 0.23], [8.643, 8.741, 5.97], [0.019, 3.477, 5.262], [1.479, 9.907, 1.85], [2.756, 2.356, 4.019], [0.584, 9.49, 4.136], [1.655, 4.581, 7.171], [4.826, 5.684, 10.114], [8.888, 8.27, 3.357], [3.598, 3.918, 8.575], [4.867, 2.715, 0.012], [2.315, 6.414, 3.042], [3.642, 9.417, 6.756], [9.393, 1.226, 4.437], [2.011, 5.6, 10.149], [3.821, 2.876, 6.307], [5.721, 4.614, 7.293], [10.526, 6.732, 8.063], [2.073, 8.534, 8.89], [8.393, 6.15, 6.294], [9.739, 4.974, 0.571], [10.515, 6.431, 5.07], [1.444, 2.817, 0.515], [0.825, 1.721, 2.718], [4.627, 0.787, 4.89], [3.286, 1.135, 1.833], [3.32, 8.288, 0.881], [3.224, 4.197, 2.153], [6.0, 8.598, 2.857], [7.333, 9.785, 10.387], [8.839, 2.51, 2.441], [7.107, 0.489, 4.043], [6.277, 9.905, 7.888], [5.303, 2.608, 2.766], [8.25, 3.753, 6.777], [7.01, 1.957, 9.251], [7.768, 7.094, 0.922], [9.394, 1.386, 10.043], [7.368, 3.205, 4.424], [3.802, 9.551, 3.503], [10.214, 3.801, 8.554], [9.959, 8.823, 10.047], [1.584, 1.972, 7.935], [5.843, 9.212, 5.614], [7.51, 6.293, 3.988], [0.498, 4.385, 2.956], [0.359, 9.688, 7.515], [3.797, 6.742, 7.624], [6.933, 1.312, 1.504], [8.84, 1.055, 6.816], [7.475, 4.998, 9.442], [4.96, 4.376, 4.718], [1.957, 0.27, 10.019], [4.196, 0.925, 8.078], [6.115, 7.128, 6.728], [2.465, 4.734, 4.907], [9.467, 10.358, 1.84], [0.255, 7.402, 1.772], [5.164, 8.022, 9.456], [1.551, 0.67, 5.736], [4.946, 6.007, 2.491], [4.043, 6.874, 4.888], [7.714, 7.769, 8.617], [6.267, 1.744, 6.569], [6.991, 4.373, 1.554]], "Zr": [[8.707, 2.489, 8.229], [2.231, 0.257, 3.753], [10.067, 5.216, 6.968], [3.964, 7.736, 2.725], [1.769, 2.746, 5.973], [10.072, 10.222, 5.77], [1.673, 3.675, 9.154], [6.954, 4.911, 5.542], [0.824, 5.657, 1.298], [6.217, 6.296, 8.642], [0.421, 0.902, 0.704], [5.18, 2.644, 8.287], [4.969, 4.455, 1.067], [3.691, 4.99, 6.614], [3.296, 7.156, 9.62], [2.285, 10.485, 7.908]]}}, "run_times": ["melt and quench on the learned potential PET-MAD-S 1.6 (with VASP's single points, to correct its pressure), 6 runs (100 to 103 atoms): 4,070 to 10,480 s each on 4 vCPUs (AMD EPYC, Intel Xeon).", "r²SCAN+rVV10 relaxation in VASP, 6 runs (100 to 103 atoms): 272 to 569 s each on 16 vCPUs (AMD EPYC).", "r²SCAN response to a field in VASP, 4 runs (103 atoms): 1,199 to 1,817 s each on 16 vCPUs (AMD EPYC).", "r²SCAN+rVV10 force constants in VASP, 4 runs (103 atoms): 474 to 586 s each on 16 vCPUs (AMD EPYC, Intel Xeon).", "r²SCAN+rVV10 elastic constants in VASP, 5 runs (100 to 103 atoms): 753 to 1,162 s each on 16 vCPUs (AMD EPYC, Intel Xeon).", "HSE06 levels in VASP, 4 runs (103 atoms): 171 to 226 s each on 16 vCPUs (AMD EPYC, Intel Xeon).", "r²SCAN optical spectrum in VASP, 4 runs (103 atoms): 536 to 667 s each on 16 vCPUs (AMD EPYC).", "r²SCAN+rVV10 elastic constants in VASP, with no result: 850 s on 16 vCPUs (AMD EPYC)."]}